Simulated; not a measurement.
{"material": "amorphous Sb₅₇Se₄₃", "family": "selector and phase-change alloys", "design": {"base": "Sb", "second": "Se", "second_percent": 43, "third": null, "third_percent": 0, "fourth": null, "fourth_percent": 0}, "nominal_atomic_percent": {"Sb": 57.0, "Se": 43.0}, "method": "One cell of this glass, which learned potentials quenched from the melt and DFT then relaxed. One cell's values scatter about the glass's. The melts were cooled under a load, which was chosen to bring six trial glasses near their measured densities. So fast a quench leaves more disorder than a real glass has, and the composition may really crystallise or unmix. VASP then calculated the cells in r²SCAN+rVV10 at one k-point, without spin. A learned potential proposes how the ions follow a strain or a field, and directions in which it slides are pinned. That can leave one cell's modulus a fifth too high. The moduli are Voigt's averages, an upper bound. Neighbours are counted within 0.4 Å of the sum of their covalent radii but not across four-membered rings, and their means are over the atoms. The mean bond length averages each kind of bond's median. The formation energy is from the elements' crystals and molecules, with no correction. The electrons' responses are plain r²SCAN's. The spectrum is of independent electrons on a finer mesh, with the empty bands raised by HSE06's shift. Tauc's line is fitted where α is 100,000 to 400,000 per cm. The index is at 1550 nm, from that spectrum alone. The index leaves out the defects' absorption, below the Tauc gap or under 0.25 eV in r²SCAN. A nearly gapless cell's index can be a fifth from the others'.", "check_against_measurements": {"summary": "Against measurements on chalcogenide films and glasses, this method's mean error, and its root-mean-square error in a change, were: density 3% low and 4% (32 cases, and 1 with no value); Young's modulus 14% low and 20% (32 cases); index 7% high and 11% (18 cases); dielectric constant κ 4% high and 24% (8 cases, and 2 with no value); Tauc gap 22% low and 29% (27 cases). Over amorphous materials of all sorts, they were 1% high and 2% for 50 bond lengths, and 1% high and 13% for 53 coordination numbers. Between like materials the Tauc gap did no better than predicting no change. There were too few cases to judge dielectric constant κ. No formation energy or thermal conductivity was compared.", "properties": {"density": {"bar": "met", "least_change_taken_as_resolved": "10%"}, "Young's modulus": {"bar": "missed, with an error in a change of 20%, against a bar of 13% and 44% for predicting no change", "least_change_taken_as_resolved": "22%"}, "refractive index": {"bar": "missed, with an error in a change of 11%, against a bar of 3.5% and 22% for predicting no change", "least_change_taken_as_resolved": "13%"}, "mean bond length": {"bar": "missed, with an error in a change of 2.7% among films, against a bar of 2% and 22% for predicting no change", "least_change_taken_as_resolved": "4%"}, "mean coordination number": {"bar": "missed, with an error in a change of 13% (15% among films), against a bar of 10% and 69% for predicting no change", "least_change_taken_as_resolved": "17%"}}, "failed": {"Tauc gap, between like materials": "an error in a change of 29%, against a bar of 9% and 24% for predicting no change"}}, "atoms_in_the_cell": {"Sb": 58, "Se": 44}, "density_g_per_cm3": 5.569, "youngs_modulus_gpa": 25.389, "mean_coordination": 2.706, "mean_bond_length_angstrom": 2.743, "formation_energy_ev_per_atom": -0.091, "bulk_modulus_gpa": 19.173, "shear_modulus_gpa": 9.923, "failures": [], "structure_from_the_learned_potential": {"cubic_cell_side_angstrom": 14.386, "positions_angstrom": {"Sb": [[4.888, 12.945, 10.572], [4.59, 2.542, 2.536], [10.669, 8.672, 5.211], [2.335, 4.599, 13.601], [0.601, 11.601, 5.831], [1.629, 11.432, 1.812], [1.053, 0.36, 9.139], [3.266, 7.156, 12.453], [12.012, 0.121, 5.005], [7.399, 0.687, 12.504], [3.491, 13.577, 8.148], [9.337, 11.145, 12.505], [1.023, 8.712, 13.208], [4.246, 2.92, 12.138], [3.853, 10.296, 10.796], [8.465, 1.233, 2.286], [14.03, 5.919, 7.412], [7.367, 8.162, 3.356], [1.834, 11.475, 12.44], [6.773, 4.567, 3.776], [1.278, 2.724, 5.935], [13.362, 9.265, 2.768], [8.876, 4.015, 7.503], [4.09, 4.883, 6.868], [11.952, 2.898, 10.556], [4.464, 9.248, 7.009], [9.096, 4.733, 1.296], [2.645, 0.453, 12.374], [1.51, 8.505, 1.71], [13.169, 3.963, 14.31], [4.613, 14.032, 14.362], [6.303, 9.121, 12.559], [8.657, 11.606, 5.925], [3.585, 5.184, 1.738], [10.991, 11.441, 0.569], [8.633, 5.614, 12.259], [0.259, 5.312, 2.017], [12.015, 13.441, 10.968], [13.086, 0.337, 1.116], [7.146, 12.437, 8.87], [1.304, 5.098, 9.712], [2.837, 0.286, 2.164], [9.744, 9.387, 9.985], [1.195, 1.532, 0.245], [12.447, 6.56, 3.253], [12.819, 10.202, 8.294], [13.851, 7.553, 11.015], [6.354, 0.396, 6.027], [8.884, 1.352, 8.867], [6.793, 6.748, 9.08], [11.964, 3.084, 4.605], [2.358, 10.915, 8.165], [3.09, 11.58, 4.323], [4.692, 8.204, 0.376], [10.754, 7.16, 0.855], [2.815, 8.695, 4.628], [0.07, 2.722, 3.25], [8.078, 11.834, 3.025]], "Se": [[11.134, 3.163, 1.496], [5.404, 6.439, 4.903], [1.655, 5.615, 5.734], [12.008, 0.786, 8.967], [8.108, 8.642, 5.852], [6.502, 14.019, 3.081], [8.821, 8.115, 13.278], [12.38, 9.304, 0.05], [4.056, 7.155, 8.613], [13.904, 13.607, 3.364], [3.637, 11.34, 0.087], [11.92, 5.896, 13.135], [10.599, 11.645, 8.86], [6.137, 6.1, 11.527], [0.727, 8.383, 8.871], [7.86, 2.77, 5.363], [7.188, 9.821, 9.335], [6.477, 4.219, 8.472], [0.085, 3.308, 11.115], [0.56, 0.091, 6.53], [0.294, 8.925, 5.369], [5.912, 10.338, 3.038], [12.945, 3.437, 7.1], [2.86, 3.258, 8.765], [9.067, 0.132, 0.03], [11.359, 11.143, 5.308], [5.882, 12.083, 6.508], [11.244, 8.107, 7.858], [8.977, 14.316, 6.238], [7.087, 11.384, 13.682], [12.529, 9.778, 10.95], [5.729, 2.412, 14.278], [12.207, 1.241, 12.503], [9.591, 6.047, 9.939], [13.107, 12.61, 13.942], [9.179, 5.642, 3.763], [0.062, 12.474, 9.981], [8.602, 2.666, 11.29], [6.258, 1.071, 8.654], [9.054, 13.437, 11.165], [5.944, 5.909, 0.747], [9.639, 9.277, 2.518], [3.886, 2.506, 5.231], [10.39, 13.967, 2.949]]}}, "structure_relaxed_by_dft": {"cubic_cell_side_angstrom": 14.646, "positions_angstrom": {"Sb": [[4.934, 13.112, 10.625], [4.771, 2.609, 2.698], [10.888, 8.81, 5.306], [2.348, 4.652, 13.964], [0.716, 11.643, 5.765], [1.717, 11.786, 1.784], [1.128, 0.332, 9.135], [3.227, 7.226, 12.758], [12.248, 0.143, 5.029], [7.572, 0.722, 12.743], [3.557, 13.707, 8.165], [9.444, 11.414, 12.708], [0.991, 8.884, 13.375], [4.287, 3.057, 12.447], [3.861, 10.431, 10.869], [8.67, 1.107, 2.375], [14.308, 5.964, 7.633], [7.585, 8.312, 3.448], [1.9, 11.619, 12.62], [7.018, 4.67, 4.016], [1.264, 2.754, 6.089], [13.369, 9.599, 2.412], [8.898, 4.027, 7.739], [4.125, 4.926, 7.033], [12.191, 2.88, 10.803], [4.566, 9.385, 7.103], [9.415, 4.743, 1.509], [2.749, 0.511, 12.628], [1.357, 8.884, 1.641], [13.409, 3.974, 0.067], [4.769, 14.418, 14.591], [6.326, 9.365, 12.82], [8.877, 11.802, 6.058], [3.705, 5.209, 1.841], [11.098, 11.749, 0.465], [8.504, 5.913, 12.496], [0.231, 5.468, 2.112], [12.274, 13.698, 11.125], [13.333, 0.317, 1.102], [7.281, 12.497, 9.036], [1.283, 5.11, 9.985], [2.999, 0.399, 2.179], [9.969, 9.503, 10.195], [1.223, 1.52, 0.254], [12.608, 6.845, 3.103], [12.893, 10.519, 8.359], [14.038, 7.846, 11.066], [6.542, 0.319, 6.213], [8.947, 1.354, 9.121], [6.832, 6.853, 9.064], [12.237, 3.135, 4.692], [2.424, 11.037, 8.198], [3.25, 11.757, 4.288], [4.695, 8.326, 0.366], [10.9, 7.137, 0.736], [3.153, 8.855, 4.613], [0.128, 2.836, 3.377], [8.301, 11.981, 3.114]], "Se": [[11.408, 3.075, 1.606], [5.731, 6.503, 5.256], [1.698, 5.738, 6.007], [12.21, 0.821, 9.169], [8.321, 8.858, 5.956], [6.709, 14.176, 3.122], [8.66, 8.286, 13.683], [12.45, 9.554, 14.547], [4.071, 7.29, 8.699], [14.165, 13.942, 3.398], [3.682, 11.652, 0.001], [12.142, 5.83, 13.45], [10.739, 11.88, 9.048], [6.103, 6.49, 11.577], [0.678, 8.511, 8.955], [8.054, 2.804, 5.553], [7.356, 9.967, 9.663], [6.541, 4.293, 8.777], [0.09, 3.238, 11.339], [0.498, 0.103, 6.578], [0.568, 9.073, 5.199], [6.131, 10.479, 3.059], [13.273, 3.428, 7.197], [2.897, 3.368, 8.991], [9.236, 0.157, 0.022], [11.668, 11.26, 5.5], [6.126, 12.244, 6.572], [11.388, 8.343, 8.089], [9.154, 14.513, 6.396], [7.253, 11.54, 14.042], [12.766, 10.07, 11.098], [5.837, 2.44, 14.508], [12.423, 1.208, 12.746], [9.59, 6.383, 10.227], [13.318, 12.83, 14.242], [9.433, 5.735, 3.939], [0.022, 12.805, 10.079], [8.743, 2.7, 11.465], [6.337, 0.984, 8.826], [9.157, 13.664, 11.371], [5.987, 6.096, 0.857], [9.902, 9.426, 2.705], [3.917, 2.603, 5.291], [10.612, 14.112, 3.004]]}}, "run_times": ["melt and quench on a learned NEP in LAMMPS, and an anneal on PET-MAD-S 1.6, 6 runs (98 to 102 atoms): 1,080 to 1,326 s each on 4 vCPUs (AMD EPYC).", "r²SCAN+rVV10 relaxation in VASP, 6 runs (98 to 102 atoms): 431 to 912 s each on 16 vCPUs (AMD EPYC, Intel Xeon).", "r²SCAN response to a field in VASP, 3 runs (98 to 102 atoms): 1,138 to 4,802 s each on 16 vCPUs (AMD EPYC, Intel Xeon).", "r²SCAN+rVV10 force constants in VASP, 2 runs (98 to 102 atoms): 400 to 585 s each on 16 vCPUs (AMD EPYC, Intel Xeon).", "r²SCAN+rVV10 elastic constants in VASP, 5 runs (98 to 102 atoms): 601 to 1,098 s each on 16 vCPUs (AMD EPYC, Intel Xeon).", "HSE06 levels in VASP, 4 runs (98 to 102 atoms): 137 to 246 s each on 16 vCPUs (AMD EPYC, Intel Xeon).", "r²SCAN optical spectrum in VASP, 4 runs (98 to 102 atoms): 385 to 674 s each on 16 vCPUs (AMD EPYC, Intel Xeon).", "r²SCAN+rVV10 elastic constants in VASP, with no result: 808 s on 16 vCPUs (Intel Xeon).", "r²SCAN response to a field in VASP, with no result: 8,753 s on 16 vCPUs (AMD EPYC)."]}